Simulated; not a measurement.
{"step": "Al(CH3CH(CH2)CH3)(acac)* → Al(acac)* + CH3CH(CH2)CH3*", "abbreviations": {"CH3CH(CH2)CH3": "isobutyl, C4H9", "acac": "acetylacetonate, C5H7O2"}, "face": "η₂-CuAl(001)", "about": "Part of a network of reactions for the thermal atomic layer deposition of CuAl on itself. The slab was cut from the crystal at rev-vdW-DF2's lattice (a = 12.064, b = 4.085, c = 6.914 Å), and is 11.3 Å thick, with its lowest 70% of atoms held and Al and Cu outermost. That cell is monoclinic, with β = 124.9°. In rev-vdW-DF2 it had the lowest surface energy of 43 endings of 6 low-index faces that aren't polar, each in its smallest cell, at chemical potentials midway between those of the film's equilibria with its two neighbouring solids. In rev-vdW-DF2's tests of this slab with Cl, CO and an adatom, a finer k-mesh than the energies' moved an energy of adsorption by up to 0.02 eV (1.6%), a wider cell (where the site was the same) by 0.01 eV (1.1%), and more held layers by 0.05 eV (3.6%), where the percentages are of those energies' mean size. The film is taken to be this form of the crystal, though it may grow in another, or be amorphous.", "method": "Plane-wave PAW DFT in our DFT code. rev-vdW-DF2 made the structures and vibrations, from starts that learned potentials proposed, and r²SCAN+rVV10, optB88-vdW and RPBE are single points on those structures. optB88-vdW is close kin to rev-vdW-DF2, so their agreement shows little, and RPBE has no dispersion, so it binds large fragments too weakly. A star marks what is adsorbed. Each fragment is alone in its cell on a clean face, where a film that grows is crowded and rough. Energies are electronic, with no zero-point energy unless they say so. The slab is Al72Cu66, with its lowest 96 atoms held, in a cell of 1.48 nm² by 32.5 Å, with a dipole correction. Its k-mesh is 2×2 shifted for structures and 3×3 shifted for energies, which are extrapolated from a Gaussian smearing of 0.2 eV. Each energy had a search for lower electronic states. rev-vdW-DF2's also tested for a magnet, and the other methods have spin only where it found one. Wavenumbers are with the slab held still, so by the reduced mass the stretch of a bond to one of its atoms is too low, by up to about half where that atom is much the lighter. Reactants and products are each at their lowest found, and apart, from runs that aren't among those timed here. Atoms count as bonded within 1.22 times the sum of their covalent radii plus 0.1 Å, and hollows of different stacking aren't told apart.", "search": "The learned potential PET-MAD began 18 scans and 40 guesses with the bonds half made, and refined the lowest, which it also tried at 24 other places. Another learned potential climbed from 32 copies of the lowest tops. DFT tried 4 of the lowest paths, and a lower one may exist. Moves between sites and conformers are taken to be faster than the step. One calculator jumped between all these structures, which is the likely cause of any warning on its trajectory's energy.", "known_errors": ["Against 15 barriers of small molecules on Ru, Rh, Ir and NiAl, derived from measurements (three are those of functionals that match molecular beams, one of them RPBE), the mean absolute error was 0.41 eV (46% of the mean size) in rev-vdW-DF2, 0.50 (55%) in r²SCAN+rVV10, 0.35 (39%) in optB88-vdW and 0.16 (18%) in RPBE. On average rev-vdW-DF2 put the 7 from the gas 0.56 eV (77%) too low, the 5 splittings on the surface 0.29 eV (31%) too low and the 3 recombinations 0.28 eV (22%) too high. In rev-vdW-DF2, 29 differences between them of over 0.2 eV (0.87 on average) were 58% off, and 86% had the right sign. So rev-vdW-DF2 missed our pass mark (0.2 eV and 25%, with differences under 50% off and 85% right in sign). RPBE met it. Trends between faces are barely tested. No measured case had a halogen, a precursor or a large ligand, or was on Mo or a silicide.", "In all 26 whole reactions that were checked against tabulated enthalpies (of metal halides, carbonyls and RuO₄), all four methods put the way from the gaseous precursor to the film too far uphill, by a mean 1.6 to 1.9 eV a molecule (47% to 57% of the mean size). Their spread doesn't show this error, and how it's shared among the steps is unknown.", "A random 162 steps were searched again on PET-MAD alone, about three times as hard and from another seed. In rev-vdW-DF2 its top was over 0.1 eV lower (about 14% of a typical barrier) in 24, and that much higher in 11. Only 10 of the lower ones were converged saddles that lead to the products, and those were at most 0.5 eV lower.", "As a test of the program alone, VASP made r²SCAN+rVV10 single points on the same structures for 1099 steps of smaller fragments without spin. Its barriers differed from our DFT code's by a mean 0.004 eV (0.6% of their mean size), and by at most 0.03."], "outcome": "The top is a saddle that was converged on DFT's forces, with a negative curvature along its mode. DFT relaxations from its two sides gave the structures before and after it. Those could stop at 0.05 eV/Å, so either may be a shelf and no true minimum.", "top_above_the_reactants_eV": {"rev-vdW-DF2": 1.78, "r²SCAN+rVV10": 1.88, "optB88-vdW": 1.87, "RPBE": 1.48, "range": "0.40 eV, 23% of their mean size (0.10 eV without RPBE)"}, "reaction_energy_eV": {"rev-vdW-DF2": 0.5, "r²SCAN+rVV10": 0.72, "optB88-vdW": 0.5, "RPBE": 0.61, "range": "0.22 eV, 38% of their mean size (0.22 eV without RPBE)", "signs": "agree"}, "rates": {"about": "By transition-state theory, at kT/h over the highest in free energy of the top and the two sides, with no tunnelling, diffusion or count of equivalent paths. Where two fragments meet, a constant is per site, and is to be multiplied by both coverages. The adsorbate's atoms vibrate harmonically on a rigid slab, with imaginary modes and those under 50 cm⁻¹ raised to that, which understates the entropy of what is loosely bound.", "°C": [200, 300, 400], "forward": {"rev-vdW-DF2_zero_point_change_to_the_top_eV": -0.04, "rev-vdW-DF2_prefactor_over_the_top_at_300_°C_per_s": "8.5e+13", "log10_rate_constant_per_s": {"rev-vdW-DF2": [-4.6, -1.3, 1.0], "r²SCAN+rVV10": [-5.7, -2.2, 0.2], "optB88-vdW": [-5.6, -2.1, 0.3], "RPBE": [-1.5, 1.2, 3.2], "range": [4.2, 3.4, 3.0], "range_without_RPBE": [1.1, 0.9, 0.8]}}, "backward": {"rev-vdW-DF2_zero_point_change_to_the_top_eV": 0.0, "rev-vdW-DF2_prefactor_over_the_top_at_300_°C_per_s": "6.6e+13", "log10_rate_constant_per_s": {"rev-vdW-DF2": [0.1, 2.6, 4.3], "r²SCAN+rVV10": [1.4, 3.6, 5.2], "optB88-vdW": [-0.8, 1.8, 3.6], "RPBE": [4.5, 6.1, 7.3], "range": [5.3, 4.3, 3.7], "range_without_RPBE": [2.2, 1.8, 1.6]}}}, "in_rev-vdW-DF2": {"apart": {"Al(CH3CH(CH2)CH3)(acac)*": "Al to 2 Al and 1 Cu; O to 1 Al (×2); C to 1 Al", "Al(acac)*": "Al to 1 Al and 1 Cu; O to 1 Al (×2); C to 1 Al", "CH3CH(CH2)CH3*": "C to 1 Al"}, "along_the_path": {"before": {"eV_against_the_top_on_the_structures_mesh": -0.49, "parting_Al1–C2_Å": 1.99, "bonded": "Al to 1 Al and 1 Cu; O to 1 Al"}, "top": {"eV_against_the_top_on_the_structures_mesh": 0.0, "parting_Al1–C2_Å": 2.86, "bonded": "Al to 2 Al and 1 Cu; C to 1 Al; O to 1 Al"}, "after": {"eV_against_the_top_on_the_structures_mesh": -0.02, "parting_Al1–C2_Å": 3.24, "bonded": "Al to 2 Al and 1 Cu; C to 1 Al; O to 1 Al"}}, "at_the_top": {"bonds_to_the_slab_Å": {"Al1–Cu(s)": [2.44], "Al1–Al(s)": [2.57, 2.88], "C2–Al(s)": [2.06], "O20–Al(s)": [1.95]}, "own_bonds_Å": {"C2–C5": 1.54, "C5–C7": 1.53, "C5–C11": 1.53, "C15–C19": 1.48, "Al1–O20": 1.92, "C19–O20": 1.35, "C19–C21": 1.39, "C21–C23": 1.4, "C23–C24": 1.49, "Al1–O28": 1.79, "C23–O28": 1.31}, "bader_charge_e": -0.79, "bader_charges_e": {"Al1": 1.38, "C2": -0.65, "C5": 0.07, "C7": 0.02, "C11": 0.01, "C15": 0.01, "C19": 0.54, "O20": -1.45, "C21": -0.02, "C23": 0.66, "C24": 0.03, "O28": -1.33}, "work_function_eV": {"clean": 4.1, "with_it": 3.36}, "d_band_centre_of_the_bonded_atoms_when_clean_eV": -3.42, "moment_of_the_cell_μB": 0.35, "largest_move_of_a_slab_atom_Å": 0.54, "wavenumbers_cm-1": "50i 41 48 52 59 68 84 110 121 126 140 153 172 181 201 238 243 246 275 309 325 363 372 391 425 466 493 527 547 590 594 669 798 800 888 893 928 932 938 986 990 992 1002 1006 1042 1146 1149 1150 1185 1252 1287 1293 1309 1337 1339 1352 1354 1360 1367 1386 1412 1414 1424 1430 1442 1447 1451 1521 2766 2831 2851 2869 2906 2911 2916 2932 2961 2975 2978 2985 2990 3040 3046 3109", "structure_Å": "Al1 0.00 0.00 1.85; C2 -2.64 -0.97 2.38; H3 -2.84 -2.05 2.58; H4 -1.75 -0.78 3.01; C5 -3.77 -0.11 2.98; H6 -4.58 -0.01 2.23; C7 -4.38 -0.77 4.22; H8 -5.18 -0.15 4.65; H9 -3.61 -0.91 5.00; H10 -4.80 -1.76 3.97; C11 -3.28 1.30 3.30; H12 -2.51 1.28 4.09; H13 -4.11 1.94 3.65; H14 -2.82 1.78 2.42; C15 0.13 -4.08 2.97; H16 0.11 -4.59 3.94; H17 0.99 -4.45 2.37; H18 -0.78 -4.35 2.40; C19 0.21 -2.61 3.13; O20 0.24 -1.90 1.98; C21 0.29 -1.97 4.36; H22 0.27 -2.61 5.24; C23 0.40 -0.59 4.56; C24 0.53 -0.01 5.93; H25 1.44 0.61 5.99; H26 0.57 -0.78 6.71; H27 -0.32 0.67 6.13; O28 0.39 0.29 3.58; Cu(s) 1.49 0.28 -0.06; Al(s) 0.76 -2.17 0.12; Al(s) -0.65 1.82 0.16; Al(s) -2.73 -1.07 0.32"}}, "notes": ["Whatever has over nine atoms other than H is in a wider cell than the rest. Each energy is taken against its own cell's clean slab."], "run_times": ["a search for a fragment's poses with the learned potential PET-MAD (166 atoms): 2,151 s on 16 vCPUs (AMD EPYC).", "a search for a step's saddles with the learned potential PET-MAD (166 atoms): 3,626 s on 16 vCPUs (Intel Xeon).", "rev-vdW-DF2 search for a saddle and its ends in our DFT code, with the learned potential PET-MAD choosing the steps, 2 runs (166 atoms): 3,575 to 4,448 s each on 16 vCPUs (Intel Xeon).", "rev-vdW-DF2 relaxation of a slab in our DFT code (138 atoms): 83 s on 16 vCPUs (AMD EPYC).", "rev-vdW-DF2 single point on a slab in our DFT code, with a search for lower electronic states, 3 runs (138 to 166 atoms): 90 to 4,509 s each on 16 vCPUs (AMD EPYC, Intel Xeon).", "r²SCAN+rVV10 single point on a slab in our DFT code, with a search for lower electronic states (138 atoms): 339 s on 16 vCPUs (AMD EPYC).", "optB88-vdW single point on a slab in our DFT code, with a search for lower electronic states (138 atoms): 152 s on 16 vCPUs (AMD EPYC).", "RPBE single point on a slab in our DFT code, with a search for lower electronic states (138 atoms): 117 s on 16 vCPUs (AMD EPYC).", "searches for saddles and their ends with a learned potential, and not DFT (166 atoms): 38 s on one shared H100.", "r²SCAN+rVV10 single point on a slab in our DFT code, with a search for lower electronic states (166 atoms): 626 s on 32 vCPUs (Intel Xeon).", "optB88-vdW single point on a slab in our DFT code, with a search for lower electronic states (166 atoms): 473 s on 32 vCPUs (AMD EPYC).", "RPBE single point on a slab in our DFT code, with a search for lower electronic states (166 atoms): 777 s on 32 vCPUs (Intel Xeon).", "rev-vdW-DF2 force constants of an adsorbate by finite differences in our DFT code, 5 runs (166 atoms): 1,603 to 3,729 s each on 16 vCPUs (AMD EPYC, Intel Xeon)."]}